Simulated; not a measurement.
{"molecule": "SiH2(OH)2", "what": "How dihydroxysilane ionises, takes up an electron and breaks into ions, in the gas", "formula": "H4O2Si", "ligands": {"OH": "hydroxo"}, "about": "Each species is calculated as one molecule in vacuum, in its lowest form found. Molecules are chosen to fill series, and some have never been made.", "series": ["The ions of MH2(OH)2, in the gas", "The ions of Si(OH)2X2, in the gas", "The ions of SiH2X2, in the gas", "The ions of SiHₙ(OH)2, in the gas", "The ions of SiH₄₋ₙ(OH)ₙ, in the gas", "The ions of SiH2(OH)ₙ, in the gas", "Ions by the loss of H from MH2(OH)2, in the gas", "Ions by the loss of X from Si(OH)2X2, in the gas", "Ions by the loss of H from SiH2X2, in the gas", "Ions by the loss of H from SiH₄₋ₙ(OH)ₙ, in the gas", "Ions by the loss of H from SiH2(OH)ₙ, in the gas", "Ions by the loss of OH from MH2(OH)2, in the gas", "Ions by the loss of OH from Si(OH)2X2, in the gas", "Ions by the loss of X from SiH2X2, in the gas", "Ions by the loss of OH from SiHₙ(OH)2, in the gas", "Ions by the loss of OH from SiH₄₋ₙ(OH)ₙ, in the gas"], "method": {"program": "PySCF 2.15.1, with density fitting. Our own code converges most of its orbitals, by direct minimisation, moves the atoms, and does some of its sums in a faster order.", "structures": "Relaxed in ωB97X-D3(BJ) and def2-TZVP (def2-SVP on C and H past 12 atoms), with core potentials beyond Kr, and with diffuse s and p functions for an anion. Differences of its forces gave the harmonic vibrations. Hirshfeld's charges and spins rest on spherical, spin-restricted Hartree–Fock atoms in their ground configurations, with fractional fillings.", "search": "A neutral's shapes, conformers and spins were searched with the learned potential OrbMol-v2, and then with DFT. Each ion was relaxed in its likely spins, first in def2-SVP, from the neutral's structure, from forms that the potential proposed and, with up to 8 atoms, from stretched and bent ones. It's the lowest form that any start reached, even if its bonds changed. Other isomers weren't searched for, and may lie lower.", "energies": "Differences of single points on those structures, with all electrons and scalar relativity (X2C), in x2c-TZVPPall with diffuse s, p and d functions (on H, x2c-TZVPall with a diffuse s). Each electronic state is the lowest found in ωB97X-D3(BJ), and the other methods start from it. Open shells are unrestricted, and so is a singlet where that was found to lower it. The main method is ωB97M-V, whose VV10 term is added after convergence, and B2GP-PLYP is a double hybrid. Each species has the spin that is lowest in ωB97M-V, unless all three other functionals put another lower. PBE0, and r²SCAN more so, tend to spread a hole or an extra electron too widely, which makes such ions too stable. An anion counts only if it holds its electron, in ωB97M-V and at its own structure, since the energy of one that doesn't depends on the basis.", "CCSD(T)": "On BHandHLYP's determinant of the same state, in x2c-QZVPPall with diffuse s to f functions (on H, x2c-TZVPPall with diffuse s and p). The empty orbitals are cut to the natural ones with fillings over about 10⁻⁴, and MP2 adds the rest. The valence is correlated, with the outer core of groups 1 to 12 and the filled d shell of groups 13 and 14. It isn't extrapolated to a complete basis.", "shared_terms": "Every method's value includes the same spin–orbit shift, from two-component X2C with Boettger's screening, in a split-valence basis, with 30% exact and 70% non-collinear Slater exchange, whose spin part is scaled where a transition metal's spin would otherwise change. In tests that scaling itself lowered a state by up to 0.14 eV (2% of an ionisation energy), and which states had it isn't recorded. The shift can also miss much of a degenerate level's lowering, which matters most in small radicals of heavy metals. Adiabatic values and thresholds are for 0 K, with the same unscaled zero-point energies. Vertical ones have none. An affinity is positive where the anion lies below the neutral.", "neutrals_whose_search_was_refined_in_PBE0-D3(BJ)_in_dft": ["SiH2(OH)", "OH"]}, "checks_against_measurements": ["On 58 measured vertical ionisation energies of main-group molecules (all closed-shell, and mostly halides, hydrides and organics), ωB97M-V is off by a mean of 0.14 eV (1.3%), which passes the limit of 3% that was set beforehand, as do its trends. It had no case like this one, so this counts as unchecked.", "On 34 measured adiabatic ionisation energies of main-group molecules (mostly small hydrides, halides and alkyls, and none of Ga, In, Sn or Zn), ωB97M-V is off by a mean of 0.16 eV (1.6%), which passes the limit of 3% that was set beforehand, as do its trends. It had no case like this one, so this counts as unchecked.", "On 16 measured thresholds of dissociative ionisation (of halomethanes, three hydrides and three carbonyls), ωB97M-V is off by a mean of 0.25 eV (2.1%), which passes the limit of 3% that was set beforehand, as do its trends. It had no case like this one, so this counts as unchecked.", "Vertical affinities and the other thresholds have no check of their own."], "check_of_the_search": "120 of these molecules, of up to 25 atoms, were drawn at random and calculated again from other starts, with twice the search. Of 63 main-group ones, 59 kept their ionisation energies and adiabatic affinity within 0.05 eV (about 0.5% of an ionisation energy), and in 1 a value changed by over 0.2 eV or only one search found the ion. Of 57 with a transition metal, 54 kept their ionisation energies and adiabatic affinity within 0.05 eV (about 0.5% of an ionisation energy), and in none a value changed by over 0.2 eV or only one search found the ion.", "check_in_a_second_code": "Psi4 1.11 repeated ωB97M-V's single points for 56 small molecules drawn at random, from its own first guess and with no search for the electronic state. Of 99 adiabatic ionisation energies and affinities, 88 agree within 0.02 eV (about 0.2% of an ionisation energy, or 1% of an affinity), and 9 differ by over 0.1 eV. In 8 of those Psi4's total energies are the higher, as they would be if it stopped in a higher state. The median difference is 0.3 meV. ", "ionisation": {"vertical_ionisation_energy": {"eV": {"ωB97M-V": 11.59, "PBE0-D3(BJ)": 11.32, "r²SCAN-D4": 11.04, "B2GP-PLYP-D3(BJ)": 11.67, "CCSD(T)": 11.9}, "agreement": "They agree on its sign, and span 0.86 eV (7% of ωB97M-V's).", "of_which_eV": {"spin–orbit": 0.0}}, "adiabatic_ionisation_energy": {"eV": {"ωB97M-V": 10.56, "PBE0-D3(BJ)": 10.38, "r²SCAN-D4": 10.23, "B2GP-PLYP-D3(BJ)": 10.55, "CCSD(T)": 10.73}, "agreement": "They agree on its sign, and span 0.50 eV (5% of ωB97M-V's).", "of_which_eV": {"zero-point": -0.17, "spin–orbit": 0.0}}, "the_ion's_relaxation_from_the_neutral's_structure_in_ωB97M-V_eV": -0.86, "the_orbital_that_is_emptied_in_ωB97M-V": {"percent_on": {"O 2p": 46, "H 1s": 40, "Si 3p": 10}, "rms_radius_Å": 1.7, "without_that_electron_it_is_a": "doublet"}}, "attachment": {"notes": ["At the neutral's structure, SiH2(OH)2⁻ isn't bound in these calculations, so no vertical affinity is given.", "No form of SiH2(OH)2⁻ was found that holds its electron and lies less than 1 eV above SiH2(OH)2, in ωB97X-D3(BJ) and without zero-point energy."]}, "breaking": {"a_threshold_is": "The least energy that an electron has to bring, for two parts at rest in their lowest forms. An ion can appear later than that, since no barrier or rate of breaking is calculated, and attachment happens only at the molecule's resonances, which aren't calculated either. A negative threshold means that the step gives out energy. To break a bond into neutrals or an ion pair, an electron usually has to excite the molecule first, which can take several eV more than the energy given. Only the breaks that are listed were calculated, and another, such as one within a ligand or the loss of H2 or HX, may need less.", "breaks": [{"parts": [{"species": "SiH(OH)2", "name": "hydridodihydroxosilicon", "spins": {"SiH(OH)2": "doublet", "SiH(OH)2⁺": "singlet", "SiH(OH)2⁻": "singlet"}, "in_ωB97M-V_eV": {"adiabatic ionisation energy": 6.71, "adiabatic electron affinity": 1.21}}, {"species": "H", "name": "hydrogen atom", "spins": {"H": "doublet", "H⁺": "singlet", "H⁻": "singlet"}, "in_ωB97M-V_eV": {"adiabatic ionisation energy": 13.45, "adiabatic electron affinity": 0.76}}], "thresholds": [{"bond dissociation energy at 0 K": "SiH2(OH)2 → SiH(OH)2 + H", "eV": {"ωB97M-V": 4.05, "PBE0-D3(BJ)": 3.81, "r²SCAN-D4": 3.8, "B2GP-PLYP-D3(BJ)": 3.94, "CCSD(T)": 4.05}, "agreement": "They agree on its sign, and span 0.25 eV (6% of ωB97M-V's).", "of_which_eV": {"zero-point": -0.28, "spin–orbit": 0.0}}, {"dissociative ionisation": "e⁻ + SiH2(OH)2 → SiH(OH)2⁺ + H + 2 e⁻", "eV": {"ωB97M-V": 10.76, "PBE0-D3(BJ)": 10.75, "r²SCAN-D4": 10.79, "B2GP-PLYP-D3(BJ)": 10.73, "CCSD(T)": 10.87}, "agreement": "They agree on its sign, and span 0.14 eV (1% of ωB97M-V's).", "of_which_eV": {"zero-point": -0.25, "spin–orbit": 0.0}, "dissociation_energy_of_SiH2(OH)2⁺_into_these_in_ωB97M-V_eV": 0.2}, {"dissociative ionisation": "e⁻ + SiH2(OH)2 → SiH(OH)2 + H⁺ + 2 e⁻", "eV": {"ωB97M-V": 17.5, "PBE0-D3(BJ)": 17.44, "r²SCAN-D4": 17.41, "B2GP-PLYP-D3(BJ)": 17.52, "CCSD(T)": 17.65}, "agreement": "They agree on its sign, and span 0.24 eV (1% of ωB97M-V's).", "of_which_eV": {"zero-point": -0.28, "spin–orbit": 0.0}, "dissociation_energy_of_SiH2(OH)2⁺_into_these_in_ωB97M-V_eV": 6.94}, {"dissociative attachment": "e⁻ + SiH2(OH)2 → SiH(OH)2⁻ + H", "eV": {"ωB97M-V": 2.84, "PBE0-D3(BJ)": 2.81, "r²SCAN-D4": 2.89, "B2GP-PLYP-D3(BJ)": 2.93, "CCSD(T)": 2.91}, "agreement": "They agree on its sign, and span 0.12 eV (4% of ωB97M-V's).", "of_which_eV": {"zero-point": -0.3, "spin–orbit": 0.0}}, {"dissociative attachment": "e⁻ + SiH2(OH)2 → SiH(OH)2 + H⁻", "eV": {"ωB97M-V": 3.28, "PBE0-D3(BJ)": 3.22, "r²SCAN-D4": 3.12, "B2GP-PLYP-D3(BJ)": 3.44, "CCSD(T)": 3.33}, "agreement": "They agree on its sign, and span 0.32 eV (10% of ωB97M-V's).", "of_which_eV": {"zero-point": -0.28, "spin–orbit": 0.0}}, {"ion pair": "e⁻ + SiH2(OH)2 → SiH(OH)2⁺ + H⁻ + e⁻", "eV": {"ωB97M-V": 10.0, "PBE0-D3(BJ)": 10.17, "r²SCAN-D4": 10.11, "B2GP-PLYP-D3(BJ)": 10.23, "CCSD(T)": 10.15}, "agreement": "They agree on its sign, and span 0.23 eV (2% of ωB97M-V's).", "of_which_eV": {"zero-point": -0.25, "spin–orbit": 0.0}}]}, {"parts": [{"species": "SiH2(OH)", "name": "dihydrido(hydroxo)silicon", "spins": {"SiH2(OH)": "doublet", "SiH2(OH)⁺": "singlet", "SiH2(OH)⁻": "singlet"}, "in_ωB97M-V_eV": {"adiabatic ionisation energy": 7.17, "adiabatic electron affinity": 1.24}}, {"species": "OH", "name": "hydroxyl radical", "spins": {"OH": "doublet", "OH⁺": "triplet", "OH⁻": "singlet"}, "in_ωB97M-V_eV": {"adiabatic ionisation energy": 12.98, "adiabatic electron affinity": 1.7}}], "thresholds": [{"bond dissociation energy at 0 K": "SiH2(OH)2 → SiH2(OH) + OH", "eV": {"ωB97M-V": 5.62, "PBE0-D3(BJ)": 5.36, "r²SCAN-D4": 5.35, "B2GP-PLYP-D3(BJ)": 5.56, "CCSD(T)": 5.63}, "agreement": "They agree on its sign, and span 0.28 eV (5% of ωB97M-V's).", "of_which_eV": {"zero-point": -0.23, "spin–orbit": 0.0}}, {"dissociative ionisation": "e⁻ + SiH2(OH)2 → SiH2(OH)⁺ + OH + 2 e⁻", "eV": {"ωB97M-V": 12.79, "PBE0-D3(BJ)": 12.77, "r²SCAN-D4": 12.82, "B2GP-PLYP-D3(BJ)": 12.79, "CCSD(T)": 12.91}, "agreement": "They agree on its sign, and span 0.14 eV (1% of ωB97M-V's).", "of_which_eV": {"zero-point": -0.19, "spin–orbit": 0.0}, "dissociation_energy_of_SiH2(OH)2⁺_into_these_in_ωB97M-V_eV": 2.23}, {"dissociative ionisation": "e⁻ + SiH2(OH)2 → SiH2(OH) + OH⁺ + 2 e⁻", "eV": {"ωB97M-V": 18.6, "PBE0-D3(BJ)": 18.31, "r²SCAN-D4": 18.34, "B2GP-PLYP-D3(BJ)": 18.49, "CCSD(T)": 18.56}, "agreement": "They agree on its sign, and span 0.29 eV (2% of ωB97M-V's).", "of_which_eV": {"zero-point": -0.27, "spin–orbit": 0.0}, "dissociation_energy_of_SiH2(OH)2⁺_into_these_in_ωB97M-V_eV": 8.03}, {"dissociative attachment": "e⁻ + SiH2(OH)2 → SiH2(OH)⁻ + OH", "eV": {"ωB97M-V": 4.38, "PBE0-D3(BJ)": 4.29, "r²SCAN-D4": 4.35, "B2GP-PLYP-D3(BJ)": 4.52, "CCSD(T)": 4.46}, "agreement": "They agree on its sign, and span 0.23 eV (5% of ωB97M-V's).", "of_which_eV": {"zero-point": -0.27, "spin–orbit": 0.0}}, {"dissociative attachment": "e⁻ + SiH2(OH)2 → SiH2(OH) + OH⁻", "eV": {"ωB97M-V": 3.92, "PBE0-D3(BJ)": 3.78, "r²SCAN-D4": 3.74, "B2GP-PLYP-D3(BJ)": 3.82, "CCSD(T)": 3.85}, "agreement": "They agree on its sign, and span 0.18 eV (5% of ωB97M-V's).", "of_which_eV": {"zero-point": -0.22, "spin–orbit": 0.0}}, {"ion pair": "e⁻ + SiH2(OH)2 → SiH2(OH)⁺ + OH⁻ + e⁻", "eV": {"ωB97M-V": 11.09, "PBE0-D3(BJ)": 11.19, "r²SCAN-D4": 11.21, "B2GP-PLYP-D3(BJ)": 11.06, "CCSD(T)": 11.13}, "agreement": "They agree on its sign, and span 0.15 eV (1% of ωB97M-V's).", "of_which_eV": {"zero-point": -0.19, "spin–orbit": 0.0}}]}], "notes": ["In ωB97M-V the lowest dissociative ionisation here is e⁻ + SiH2(OH)2 → SiH(OH)2⁺ + H + 2 e⁻, at 10.76 eV. It's the lowest in the other methods too.", "In ωB97M-V the lowest dissociative attachment here is e⁻ + SiH2(OH)2 → SiH(OH)2⁻ + H, at 2.84 eV. It's the lowest in the other methods too."]}, "structures": [{"species": "SiH2(OH)2", "spin": "singlet", "starts_relaxed": {"by the learned potential": 32, "by DFT": 4}, "in_ωB97X-D3(BJ)": {"parts": [{"part": "Si", "count": 1, "Hirshfeld_charge_e": 0.45}, {"part": "H", "count": 2, "distances_Å": {"Si–H": 1.479}, "Hirshfeld_charge_e": -0.08}, {"part": "OH", "count": 2, "distances_Å": {"Si–O": 1.646}, "Hirshfeld_charge_e": -0.15}], "angles_degrees": {"H–Si–H": [113], "H–Si–O": [104, 111], "O–Si–O": [113]}, "zero_point_energy_eV": 1.25, "harmonic_wavenumbers_cm⁻¹": "249 282 374 626 758 828 877 888 931 971 984 2274 2276 3922 3924", "atoms_Å": "Si 0.000 0.000 0.000; H 1.343 -0.533 -0.315; H -0.091 1.466 -0.167; O -0.387 -0.249 1.581; H -0.296 -1.138 1.929; O -1.000 -0.785 -1.046; H -1.919 -0.514 -1.075"}}, {"species": "SiH2(OH)2⁺", "spin": "doublet", "⟨S²⟩_in_ωB97M-V": 0.76, "starts_relaxed": {"by the learned potential": 28, "by DFT": 9}, "in_ωB97X-D3(BJ)": {"parts": [{"part": "Si", "count": 1, "Hirshfeld_charge_e": 0.7, "Hirshfeld_spin": 0.23}, {"part": "H", "count": 2, "distances_Å": {"Si–H": 1.564}, "Hirshfeld_charge_e": 0.12, "Hirshfeld_spin": 0.3}, {"part": "OH", "count": 2, "distances_Å": {"Si–O": 1.574}, "Hirshfeld_charge_e": 0.03, "Hirshfeld_spin": 0.08}], "angles_degrees": {"H–Si–H": [76], "H–Si–O": [110, 111], "O–Si–O": [128]}, "zero_point_energy_eV": 1.084, "harmonic_wavenumbers_cm⁻¹": "214 312 317 374 572 581 614 630 663 987 1157 1434 1879 3870 3882", "atoms_Å": "Si 0.000 0.000 0.000; H 1.468 -0.040 -0.540; H 0.396 1.510 -0.165; O -0.034 -0.389 1.525; H -0.625 -0.922 2.068; O -1.014 -0.423 -1.127; H -1.811 -0.963 -1.145"}}], "run_times": ["search over shapes, conformers and spins, with the learned potential OrbMol-v2, 2 runs (6 to 7 atoms): 22 to 26 s each on 4 vCPUs (AMD EPYC, Intel Xeon).", "ωB97X-D3(BJ) relaxations of a neutral species, with its vibrations, and its single points in four functionals and with spin–orbit coupling, and its ions at that structure, its Hartree–Fock orbitals and its dipole in small fields, in PySCF, 5 runs (1 to 7 atoms): 6 to 270 s each on 4 vCPUs (AMD EPYC, Intel Xeon).", "CCSD(T) in a quadruple-zeta basis, in PySCF, 14 runs (1 to 7 atoms): 4 to 152 s each on 4 vCPUs (AMD EPYC).", "search over the ions' shapes, conformers and spins, with the learned potential OrbMol-v2, 3 runs (5 to 7 atoms): 22 to 37 s each on 4 vCPUs (AMD EPYC, Intel Xeon).", "ωB97X-D3(BJ) relaxations of a cation, with its vibrations, and its single points in four functionals and with spin–orbit coupling, in PySCF, 5 runs (1 to 7 atoms): 4 to 338 s each on 4 vCPUs (AMD EPYC).", "ωB97X-D3(BJ) relaxations of an anion, in PySCF (7 atoms): 270 s on 4 vCPUs (AMD EPYC).", "ωB97X-D3(BJ) relaxations of an anion, with its vibrations, and its single points in four functionals and with spin–orbit coupling, in PySCF, 4 runs (1 to 6 atoms): 4 to 123 s each on 4 vCPUs (AMD EPYC)."]}